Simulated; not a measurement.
{"formula": "SiB6", "space_group": "R-3m", "property": "magnetic moments under pressure", "method": {"name": "r²SCAN, from cells of slightly less and more volume with the shape and atoms relaxed, at 0 K", "program": "dft", "known_error": "In our tests of r²SCAN on three strongly magnetic metals, the net moment's fall with pressure was within 12% of the measured one in two of them, but three times too small in YFe₂, and in 29 crystals whose d ln m/d ln V was 1 or more, another meta-GGA found no magnetic order in half, and typically differed by a factor of two in the rest."}, "caution": "Some of these results are doubtful; see the notes after them.", "structure": {"cell": {"a": 6.123, "c": 11.973}, "sites": [["Si", "6c", 0, 0, 0.1048], ["B", "18h", 0.1048, 0.8952, 0.3818], ["B", "18h", 0.1506, 0.8494, 0.5279]], "relaxed_in": "r²SCAN", "starting_structure": "a calculated one from the Open Quantum Materials Database"}, "values": {"log_moment_slope_with_log_volume": -0.21, "hydrostatic_bulk_modulus_GPa": 180}, "ground_state": {"method": "r²SCAN", "program": "dft", "energy_above_hull_meV_per_atom": 72, "magnetic_order": "ferromagnetic", "kind_of_order_is_decided_in_this_method": false}, "notes_on_the_results": {"notes": ["With 2% less and more volume (steps of 0.02 in ln V), and the shape and atoms relaxed, in the same magnetic order, the pressure changes by +3.73 and −3.47 GPa, which is a bulk modulus of 180 GPa. Each 1% of volume changes a by 0.31% and c by 0.38%.", "The integral of the spin density's size, which is 0.08 μB per atom, changes by +0.33% when squeezed and by −0.53% when stretched, so d ln m/d ln V is −0.21. The net moment changes by +0.003 and −0.004 μB per formula unit.", "Its elastic constants didn't settle whether the structure is mechanically stable, and these results are for it with its symmetry kept.", "The remaining notes are on the crystal's structure and ground state.", "DFT often gives a metal weak moments that the real one lacks, so this one's may not be real."]}, "run_times": {"this_property": ["r²SCAN relaxation in a fixed cell, 5 runs (14 atoms, 640 k-points, spin-polarised): from 9 s (3 steps) to 14 s (4 steps) on 16 vCPUs (AMD EPYC), summing to 53 s."]}}